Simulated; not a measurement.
{"formula": "V3Ni4Pt", "space_group": "I4/mmm", "property": "magnetic moments under pressure", "method": {"name": "r²SCAN, from cells of slightly less and more volume with the shape and atoms relaxed, at 0 K", "program": "dft", "known_error": "In our tests of r²SCAN on three strongly magnetic metals, the net moment's fall with pressure was within 12% of the measured one in two of them, but three times too small in YFe₂, and in 29 crystals whose d ln m/d ln V was 1 or more, another meta-GGA found no magnetic order in half, and typically differed by a factor of two in the rest."}, "notes": ["The values leave out spin–orbit coupling.", "The remaining notes are on the crystal's structure and ground state.", "r²SCAN can give a metal moments that are too large, or that the real one lacks, and can choose the wrong order."], "structure": {"cell": {"a": 3.588, "c": 14.881}, "sites": [["V", "2a", 0, 0, 0], ["V", "4e", 0, 0, 0.2535], ["Ni", "8g", 0, 0.5, 0.1273], ["Pt", "2b", 0, 0, 0.5]], "relaxed_in": "r²SCAN", "starting_structure": "a calculated one from the Alexandria database"}, "values": {"log_moment_slope_with_log_volume": 5.67, "hydrostatic_bulk_modulus_GPa": 227}, "ground_state": {"method": "r²SCAN", "program": "dft", "energy_above_hull_meV_per_atom": 101, "magnetic_order": "antiferromagnetic"}, "notes_on_the_results": {"notes": ["With 2% less and more volume (steps of 0.02 in ln V), and the shape and atoms relaxed, in the same magnetic order, the pressure changes by +4.76 and −4.31 GPa, which is a bulk modulus of 227 GPa. Each 1% of volume changes a by 0.33% and c by 0.34%.", "The integral of the spin density's size, which is 0.20 μB per atom, changes by −10.32% when squeezed and by +12.35% when stretched, so d ln m/d ln V is 5.67."]}, "run_times": {"this_property": ["r²SCAN relaxation in a fixed cell, 8 runs (16 atoms, 480 k-points, spin-polarised): from 53 s (1 step) to 2.2 min (3 steps) on 16 vCPUs (Intel Xeon), summing to 12 min."]}}